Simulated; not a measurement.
{"formula": "Y3ScSb4", "space_group": "Cmmm", "property": "plasma frequency and Fermi velocity", "method": {"name": "r²SCAN+rVV10", "program": "The DFT code and BoltzTraP2 26.3.1", "known_error": "In our tests on 28 metals, its plasma frequencies missed the measured ones by 13% in the median and were mostly too high, most of all in the magnets Fe and FeSn, at 1.7 and 2.6 times the measured."}, "notes": ["The sums over the Fermi surface are at 300 K, without spin–orbit coupling. The plasma frequency is Drude's, unscreened. All electrons are taken to have one mean free path λ, which isn't calculated. Correlations that make electrons heavier are left out."], "caution": "Some of these results are doubtful; see the notes after them.", "structure": {"cell": {"a": 8.633, "b": 12.216, "c": 4.319}, "sites": [["Y", "2a", 0, 0, 0], ["Y", "4f", 0.25, 0.25, 0.5], ["Sc", "2b", 0.5, 0, 0], ["Sb", "4h", 0.2598, 0, 0.5], ["Sb", "4i", 0, 0.2549, 0]], "relaxed_in": "r²SCAN+rVV10", "starting_structure": "a calculated one from the Alexandria database"}, "values": {"plasma_frequency_eV": 2.17, "rms_fermi_velocity_1e5_m_per_s": 6.54, "resistivity_times_mean_free_path_1e-16_ohm_m2": 70.6, "lowest_plasma_frequency_eV": 2.09, "highest_plasma_frequency_eV": 2.32, "resistivity_times_mean_free_path_along_best_axis_1e-16_ohm_m2": 63.1, "resistivity_times_mean_free_path_along_worst_axis_1e-16_ohm_m2": 75.3}, "ground_state": {"method": "r²SCAN+rVV10", "program": "dft", "energy_above_hull_meV_per_atom": 14, "magnetic_order": "none"}, "notes_on_the_results": {"notes": ["The plasma frequency is 2.32 eV along b, 2.10 along a and 2.09 along c, with a root mean square of 2.17. On their own k-mesh, these sums have 0.12 states per eV and atom at the Fermi level.", "The resistivity times λ is 63.1 × 10⁻¹⁶ Ω m² along b, 74.8 along a and 75.3 along c, with a harmonic mean of 70.6.", "A check of the slopes at some points suggests that the interpolation makes the plasma frequency about 3% too low."]}, "run_times": {"this_property": ["r²SCAN+rVV10 single point with band energies, 22 runs (8 atoms, 224 k-points): from 7 s (bands at 64 k-points) to 55 s (bands at 2,286 k-points) on 16 vCPUs, summing to 11 min.", "BoltzTraP2, band interpolation and Boltzmann transport, 5 runs (8 atoms, 5 bands): from 4 s (168 irreducible k-points) to 35 s (2,662 irreducible k-points) on 4 vCPUs (Intel Xeon), summing to 57 s.", "BoltzTraP2, band interpolation and Boltzmann transport, 2 runs (8 atoms, 5 bands): 3.3 min (7,456 irreducible k-points) and 22 min (16,000 irreducible k-points) on 32 vCPUs (AMD EPYC).", "Together these used 16 vCPU-hours."]}}